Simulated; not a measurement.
{"formula": "Fe3O4F2", "space_group": "C2/m", "property": "relaxed structure and formation energy", "method": {"name": "r²SCAN+U (U = 2.5 eV on Fe)", "program": "dft", "known_error": "On oxides and halides with a U in our tests, it missed measured formation enthalpies by 0.03 eV per atom and volumes by 1% on average. Its competing phases and elements may have used any of our builds. Put on one zero, their energies agreed within 0.13 meV per atom in nine of ten, but about one magnetic run in fifty ended in another state."}, "notes": ["A learned potential took the relaxation's first steps, and DFT finished it. No distortion of lower symmetry was looked for, except any that an order of spins or orbitals brings, so the crystal may be unstable against one.", "The hull is built from a list of measured and predicted phases of these elements, in the same method. Most of those were relaxed by a learned potential and then loosely by DFT, which in a few left the potential's cell as it was.", "The energies of the metals with a U, and of O₂, F₂ and Cl₂, each have a shift that is fitted to measured formation enthalpies.", "In our tests on fluorides of Cr and Co, the method favoured the metal's higher valence by about 0.2 eV per metal atom, which bears on the energy above the hull.", "A label such as Fe1 counts that element's sites, in the structure's order.", "The formation energy is relative to Fe's fitted energy, O₂'s fitted energy and F₂'s fitted energy.", "In our tests on oxides, the gap in r²SCAN with a U missed measured ones by 0.5 eV on average, and was about as often too wide as too narrow.", "r²SCAN+U can choose the wrong magnetic order, or give one to a crystal that really has none."], "caution": "Some of these results are doubtful; see the notes after them.", "structure": {"cell": {"a": 9.168, "b": 6.27, "c": 7.379, "beta": 115.63}, "sites": [["Fe", "2a", 0, 0, 0], ["Fe", "2c", 0, 0, 0.5], ["Fe", "4i", 0.3179, 0, 0.3403], ["Fe", "4i", 0.3336, 0, 0.8297], ["O", "4g", 0, 0.2954, 0], ["O", "4i", 0.0952, 0, 0.2782], ["O", "8j", 0.1627, 0.1946, 0.6551], ["F", "4i", 0.2397, 0, 0.0355], ["F", "4i", 0.4421, 0, 0.6383]], "relaxed_in": "r²SCAN+U (U = 2.5 eV on Fe)", "before_relaxation": {"source": "a calculated one from the Materials Project", "space_group": "C2/m", "cell": {"a": 9.251, "b": 6.403, "c": 7.52, "beta": 115.02}, "sites": [["Fe", "2a", 0, 0, 0], ["Fe", "2c", 0, 0, 0.5], ["Fe", "4i", 0.3153, 0, 0.3377], ["Fe", "4i", 0.3352, 0, 0.8287], ["O", "4g", 0, 0.307, 0], ["O", "4i", 0.0942, 0, 0.2836], ["O", "8j", 0.1713, 0.1954, 0.6626], ["F", "4i", 0.2349, 0, 0.0362], ["F", "4i", 0.445, 0, 0.633]]}}, "values": {"formation_energy_eV_per_atom": -1.788, "energy_above_hull_meV_per_atom": 97, "band_gap_eV": 0.32, "gap_is_direct": false, "least_direct_gap_eV": 0.63, "density_g_per_cm3": 4.68, "volume_Å3_per_atom": 10.62, "magnetic_order": "ferrimagnetic", "kind_of_order_is_decided_in_this_method": true, "net_moment_μB_per_formula_unit": 0.0, "dimensions_of_bonding": 3, "is_polar": false, "nearest_neighbours_Å": {"Fe–O": 1.85, "Fe–F": 1.99}, "neighbours": {"Fe1": "4 O at 1.85 Å and 2 F at 2.10 Å [FeO₄F₂ octahedron, uneven bonds, angles 84 to 96°]", "Fe2": "6 O (4 at 1.88 and 2 at 2.16 Å) [FeO₆ octahedron, uneven bonds, angles 81 to 99°]", "Fe3": "3 O (1 at 1.89 and 2 at 1.92 Å) and 3 F (1 at 1.99, 1 at 2.04 and 1 at 2.14 Å) [FeO₃F₃ octahedron, uneven bonds, angles 81 to 108°]", "Fe4": "4 O (2 at 1.96 and 2 at 1.97 Å) and 2 F at 2.04 and 2.05 Å [FeO₄F₂ octahedron, angles 77 to 101°]", "O1 and O3": "3 Fe at 1.85 to 1.97 Å", "O2": "3 Fe (1 at 1.85, 1 at 1.89 and 1 at 2.16 Å, the nearest two 102° apart)", "F1 and F2": "3 Fe at 1.99 to 2.14 Å"}, "shortest_distances_of_other_pairs_Å": {"Fe–Fe": 2.91}, "lowest_mixture_of_other_formulas": [{"formula": "Fe2O3", "space_group": "R-3c", "share_of_atoms": 0.648, "formation_energy_eV_per_atom": -1.703, "structure_is_from": "the Materials Project"}, {"formula": "FeF3", "space_group": "R-3c", "share_of_atoms": 0.296, "formation_energy_eV_per_atom": -2.638, "structure_is_from": "the Materials Project"}, {"formula": "O2", "share_of_atoms": 0.056}], "energy_above_that_mixture_meV_per_atom": 97}, "notes_on_the_results": {"notes": ["Through their 4 O and 2 F, Fe1 and Fe4 each share edges with 2 Fe, and corners with 8 Fe (Fe–O/F–Fe 123 to 139°). Through its 6 O, Fe2 shares edges with 2 Fe, and corners with 8 Fe (Fe–O–Fe 124 to 134°). Through its 3 O and 3 F, Fe3 shares edges with 2 Fe, and corners with 8 Fe (Fe–O/F–Fe 123 to 139°).", "Another structure of this formula, one from the Materials Project in space group Pnnm, lies 20 meV per atom below the crystal. That structure has a formation energy of −1.808 eV per atom and 10.7 Å³ per atom, and is listed with 18 atoms in its primitive cell. On its own mesh of k-points, that structure's gap is 0.6 eV in r²SCAN+U (a full calculation may find another magnetic order, and a gap that differs by about 1 eV).", "Occupations of the d shells' natural orbitals, out of 1 for each spin, with U = 2.5 eV on Fe: Fe1, majority 0.99 × 4, 0.69 and minority 0.41, 0.22, 0.20, 0.18, 0.12; Fe2, majority 0.99 × 3, 0.98, 0.76 and minority 0.38, 0.25, 0.15, 0.14, 0.11; Fe3, majority 0.99 × 4, 0.98 and minority 0.27, 0.18, 0.16, 0.11, 0.07; Fe4, majority 1.00, 0.99 × 3, 0.97 and minority 0.30, 0.17, 0.12, 0.10, 0.08.", "The electrons with a U may settle in several states, and this is the lowest that a search found in this cell.", "The band gap is indirect, from the zone-boundary point k = (0.5, 0.5, −0.5) to the zone-boundary point k = (1, 0, 0). Both edges of the gap belong to the spin of the positive moments. The least direct gap within one spin lies at a point near k = (0, 0.6, 0.5). Here k is in the reciprocal axes of the conventional cell."]}, "run_times": {"relaxation_and_ground_state": ["The learned potential PET-OMat, first guess at the structure, which DFT may not use (18 atoms): 8 s on 4 vCPUs (Intel Xeon).", "r²SCAN+U single point, 6 runs (18 atoms): from 9 s (36 k-points, spin-polarised, light settings) to 20 s (48 k-points, spin-polarised) on 4 vCPUs (AMD EPYC), summing to 92 s.", "r²SCAN+U single point, 43 runs (spin-polarised): from 8 s (18 atoms, 100 k-points, light settings) to 27 s (36 atoms, 64 k-points, light settings) on 16 vCPUs (AMD EPYC), summing to 11 min.", "r²SCAN+U search for the lowest filling of the orbitals, 2 runs (18 atoms, 16 k-points, spin-polarised, light settings): 11 to 66 s each on 4 vCPUs (AMD EPYC).", "r²SCAN+U relaxation, 4 runs (spin-polarised): from 14 s (18 atoms, 100 k-points, 6 steps) to 48 s (36 atoms, 50 k-points, 6 steps) on 16 vCPUs (AMD EPYC), summing to 2.3 min.", "r²SCAN+U single point with band energies, 4 runs (18 atoms, 192 k-points, spin-polarised): from 14 s (bands at 15 k-points) to 20 s (bands at 73 k-points) on 16 vCPUs (AMD EPYC), summing to 67 s.", "Together these used 4.2 vCPU-hours."]}}